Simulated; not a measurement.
{"formula": "C13H9F2NO", "space_group": "P-1", "property": "Bader charges", "method": {"name": "r²SCAN+rVV10, with Bader's analysis of the density", "program": "our DFT code", "known_error": "In our tests on over 100 crystals, our DFT code's and VASP's mean charges of an element differed by 0.01 e in the median, and by about 0.3 e at most, in perchlorates, where our DFT code's match a calculation with all the electrons."}, "notes": ["Sites are numbered by element in the order of the structure's list, and are given only where an element's atoms differ by 0.05 e or more.", "A Bader charge is not an oxidation state: in a salt it's usually smaller, and in an alloy it also counts how the atoms share the space.", "Our own script averages the atoms' charges, and gives any maximum of the density on a bond between two like atoms of a non-metal or metalloid to those atoms.", "The remaining notes are on the crystal's structure and ground state.", "In a crystal of molecules, the gap in r²SCAN+rVV10 was typically 35 to 45% narrower than by G₀W₀ in our tests."], "structure": {"cell": {"a": 5.408, "b": 7.295, "c": 12.86, "alpha": 107.83, "beta": 99.84, "gamma": 89.9}, "sites": [["C", "2i", 0.028, 0.2226, 0.1334], ["C", "2i", 0.0782, 0.6871, 0.6862], ["C", "2i", 0.1377, 0.6952, 0.7969], ["C", "2i", 0.1448, 0.2402, 0.3536], ["C", "2i", 0.2118, 0.1849, 0.6796], ["C", "2i", 0.2234, 0.1901, 0.7892], ["C", "2i", 0.249, 0.1481, 0.1702], ["C", "2i", 0.3081, 0.1569, 0.2811], ["C", "2i", 0.3631, 0.6451, 0.1626], ["C", "2i", 0.376, 0.6543, 0.2726], ["C", "2i", 0.4125, 0.2617, 0.6478], ["C", "2i", 0.4185, 0.2547, 0.5315], ["C", "2i", 0.4358, 0.2755, 0.8656], ["H", "2i", 0.0468, 0.1163, 0.6191], ["H", "2i", 0.0355, 0.2671, 0.5026], ["H", "2i", 0.0726, 0.1278, 0.8153], ["H", "2i", 0.2079, 0.6279, 0.6304], ["H", "2i", 0.2019, 0.5787, 0.0996], ["H", "2i", 0.2222, 0.5944, 0.298], ["H", "2i", 0.3091, 0.6381, 0.8284], ["H", "2i", 0.3718, 0.0828, 0.1124], ["H", "2i", 0.4789, 0.0979, 0.3108], ["O", "2i", 0.3805, 0.7421, 0.5013], ["N", "2i", 0.1896, 0.247, 0.4658], ["F", "2i", 0.0276, 0.7845, 0.9744], ["F", "2i", 0.448, 0.2804, 0.9719]], "relaxed_in": "r²SCAN+rVV10", "starting_structure": "a measured one from the Crystallography Open Database"}, "values": {"mean_charges_e": {"C": 0.21, "H": 0.14, "O": -1.24, "N": -1.32, "F": -0.69}, "charges_of_unlike_sites_e": {"C1": 0.46, "C2": -0.02, "C3": 0.0, "C4": 0.37, "C5": -0.03, "C6": 0.01, "C7": 0.01, "C8": 0.0, "C9": 0.02, "C10": -0.02, "C11": -0.03, "C12": 1.5, "C13": 0.47, "H1": 0.07, "H2": 0.47, "H3": 0.1, "H4": 0.09, "H5": 0.1, "H6": 0.1, "H7": 0.1, "H8": 0.09, "H9": 0.11}, "mean_basin_volumes_Å3": {"C": 9.7, "H": 5.4, "O": 17.9, "N": 13.7, "F": 15.1}}, "ground_state": {"method": "r²SCAN+rVV10", "program": "our DFT code", "energy_above_hull_meV_per_atom": 257, "magnetic_order": "none"}, "notes_on_the_results": {"notes": ["The remaining notes are on the crystal's structure and ground state.", "Its volume ends 8% smaller than in the measured structure from which it began. The calculation leaves out thermal and zero-point expansion."]}, "run_times": {"this_property": ["Our DFT code, r²SCAN+rVV10 single point with Bader charges (52 atoms, 96 k-points): 26 s on 16 vCPUs (AMD EPYC)."]}}